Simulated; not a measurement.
{"formula": "La4Cu4O4SeS3", "space_group": "P4mm", "property": "electronic permittivity and Born charges", "method": {"name": "HSE06 perturbation theory, with the ions held, on the structure from r²SCAN", "program": "dft", "known_error": "In our tests of HSE06 on 19 crystals without moments, the electronic permittivity was typically 2% from the measured one, and at worst 35% too low."}, "notes": ["The indices and the reflectance, at normal incidence, hold well below the gap and above the vibrations, and the polarisability is by Clausius and Mossotti's relation. A single permittivity is a mean over directions, and the single index and the reflectance follow from the mean electronic permittivity. The principal indices are listed lowest first, and the birefringence is their spread.", "Tensors have x along a and y in the plane of a and b, and a Born tensor is that of the atom at its site's listed position, with a row for each direction of the field. An element's sites are numbered in the structure's order.", "The structure's stability wasn't tested in HSE06.", "The remaining notes are on the crystal's structure and ground state.", "r²SCAN binds monovalent Cu in oxides too weakly against divalent Cu and the metal, by about 0.1 eV for each Cu atom in our test against measurement. So it makes Cu₂O unstable against CuO and Cu, though the real one is stable.", "r²SCAN puts Cu's and Ag's filled d levels too high, so such a compound's gap is typically 0.6 to 1.1 eV too narrow, and can close."], "caution": "Some of these results are doubtful; see the notes after them.", "values": {"electronic_permittivity": 6.11, "refractive_index": 2.47, "principal_refractive_indices": [2.354, 2.53, 2.53], "birefringence": 0.176, "reflectance_below_the_gap": 0.18, "electronic_polarisability_Å3_per_formula_unit": 41.5, "electronic_permittivity_tensor": [[6.4, 0, 0], [0, 6.4, 0], [0, 0, 5.54]], "born_charges_e": [{"site": "La1", "mean": 4.54, "tensor": [[4.47, 0, 0], [0, 4.47, 0], [0, 0, 4.7]]}, {"site": "La2", "mean": 4.57, "tensor": [[4.53, 0, 0], [0, 4.53, 0], [0, 0, 4.66]]}, {"site": "La3", "mean": 4.51, "tensor": [[4.56, 0, 0], [0, 4.4, 0], [0, 0, 4.55]]}, {"site": "Cu", "mean": 0.82, "tensor": [[1.03, 0.01, -0.01], [0.01, 1.03, -0.01], [0.01, 0.01, 0.42]]}, {"site": "O", "mean": -3.1, "tensor": [[-3.02, -0.01, 0.01], [-0.01, -3.02, 0.01], [0.03, 0.03, -3.26]]}, {"site": "Se", "mean": -2.22, "tensor": [[-2.46, 0, 0], [0, -2.46, 0], [0, 0, -1.72]]}, {"site": "S1", "mean": -2.29, "tensor": [[-2.52, 0, 0], [0, -2.52, 0], [0, 0, -1.82]]}, {"site": "S2", "mean": -2.26, "tensor": [[-2.48, 0, 0], [0, -2.51, 0], [0, 0, -1.79]]}]}, "structure": {"cell": {"a": 5.662, "c": 8.597}, "sites": [["La", "1a", 0, 0, -0.0023], ["La", "1b", 0.5, 0.5, 0], ["La", "2c", 0.5, 0, 0.2916], ["Cu", "4d", 0.263, 0.263, 0.6541], ["O", "4d", 0.2499, 0.2499, 0.1451], ["Se", "1a", 0, 0, 0.4892], ["S", "1b", 0.5, 0.5, 0.4838], ["S", "2c", 0.5, 0, 0.8068]], "relaxed_in": "r²SCAN", "starting_structure": "a calculated one from the Materials Project"}, "ground_state": {"method": "r²SCAN", "program": "dft", "energy_above_hull_meV_per_atom": 1, "magnetic_order": "none"}, "notes_on_the_results": {"notes": ["Those differ slightly, which adds to the error of any difference between the runs, and can by itself fail a check.", "The field's k-mesh was a little too coarse. So HSE06's response is corrected by two thirds of the change that r²SCAN shows from that mesh to a converged one, since HSE06's electronic permittivity changed by about that share in our tests. Uncorrected, the mean electronic permittivity is 5.93."]}, "run_times": {"this_property": ["HSE06 single point (16 atoms, 16 k-points): 20 s on 16 vCPUs (AMD EPYC).", "HSE06 DFPT permittivity and Born charges with their ground state (16 atoms, 16 k-points): 6.4 min on 16 vCPUs (Intel Xeon).", "r²SCAN DFPT permittivity and Born charges with their ground state (16 atoms, 16 k-points): 1.9 min on 4 vCPUs (AMD EPYC).", "r²SCAN DFPT permittivity and Born charges with their ground state (16 atoms, 64 k-points, further k-points of its own for the field's response): 30 s on 16 vCPUs (AMD EPYC).", "Together these used 2.1 vCPU-hours."]}}